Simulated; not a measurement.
{"formula": "Sr2BiScO6", "space_group": "P2_1/c", "property": "spin–orbit splittings at the band edges", "method": {"name": "r²SCAN with spin–orbit coupling", "program": "dft", "known_error": "In our tests on 11 semiconductors with no atom heavier than tellurium, r²SCAN's split-off energies were typically 5% under the measured ones (in Carrier and Wei, arXiv:cond-mat/0403409), while its gaps are usually too narrow, and its spin splittings have had only one test against measurement (Sakano et al., arXiv:1205.3005)."}, "notes": ["The bands, and so the gap, were made self-consistent with spin–orbit coupling, with no atom moved.", "The crystal has an inversion, which with time reversal keeps every level twofold, so no band's spins are split.", "Coordinates of k are in the reciprocal axes of the conventional cell.", "The remaining notes are on the crystal's structure and ground state.", "The gap in r²SCAN is typically 20 to 30% too narrow, by our tests."], "values": {"r²SCAN_gap_without_the_coupling_eV": 2.66, "r²SCAN_gap_with_the_coupling_eV": 2.69, "valence_top_at": "near k = (0.35, 0.31, −0.32)", "conduction_bottom_at": "Γ", "valence_spin_splitting_meV": 0, "valence_spin_splitting_coefficient_α_eV_Å": 0, "conduction_spin_splitting_meV": 0, "conduction_spin_splitting_coefficient_α_eV_Å": 0}, "structure": {"cell": {"a": 5.784, "b": 5.827, "c": 10.031, "beta": 125.2}, "sites": [["Sr", "4e", 0.2572, 0.0334, 0.7501], ["Bi", "2a", 0, 0, 0], ["Sc", "2d", 0.5, 0, 0.5], ["O", "4e", 0.1758, 0.0187, 0.2499], ["O", "4e", 0.2512, 0.7135, 0.0391], ["O", "4e", 0.3257, 0.2134, 0.0391]], "relaxed_in": "r²SCAN", "starting_structure": "a calculated one from the Alexandria database"}, "ground_state": {"method": "r²SCAN", "program": "dft", "energy_above_hull_meV_per_atom": 0, "magnetic_order": "none"}, "notes_on_the_results": {"notes": ["Without the coupling, neither edge is a threefold level that lies clear of the other bands, so no split-off energy is given."]}, "run_times": {"this_property": ["r²SCAN+SOC single point with band energies (20 atoms, 36 k-points, with a search for the band edges): 15 min on 16 vCPUs (AMD EPYC)."]}}